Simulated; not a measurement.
{"title": "Selective deposition: MoO₂Br₂ [dibromodioxomolybdenum] on a layer of the inhibitor SiMe₃(NMe₂) [(dimethylamino)trimethylsilane] on bare W(110)", "layer": {"each_molecule_binds_by": "SiMe₃(NMe₂) → SiC₅H₁₄N* + ½ H₂", "molecules_in_the_full_cell": 3, "molecules_per_nm2": 2.0, "note": "The layer is taken as given here, whether or not it would form and last at a process's temperature."}, "notation": "A star marks what is bound to the surface, and an inhibitor's group is written as its formula in square brackets.", "series": [{"series": "Selective deposition: MoO₂Br₂ [dibromodioxomolybdenum] on a layer of SiMe₃(NMe₂) [(dimethylamino)trimethylsilane] on each surface", "what_changes": "the surface"}, {"series": "Selective deposition: each precursor on a layer of SiMe₃(NMe₂) [(dimethylamino)trimethylsilane] on bare W(110)", "what_changes": "the precursor"}, {"series": "Selective deposition: MoO₂Br₂ [dibromodioxomolybdenum] on a layer of each inhibitor on bare W(110)", "what_changes": "the inhibitor"}], "method": {"slab": "The slab was cut from the bulk crystal, with 4 atomic layers. The lowest 2 are held at the bulk's places. Its pattern was then repeated in a wider cell. Learned potentials proposed the layer's packing. For this record DFT relaxed all but the 42 held atoms of the slab's 147 (W₈₄Si₃C₁₅H₄₂N₃), in a periodic cell of 12.94 by 12.94 Å at 118° (1.48 nm²) that is 25 Å high. Those atoms and that height are the full layer's.", "dft": "Plane-wave PAW DFT, with a cutoff of 540 eV (around which the plane waves fade out), a 2×2 mesh of k-points shifted from Γ by 0.5 and 0.5 of a step, Gaussian smearing of 0.2 eV and a dipole correction. Each gas is one molecule in a box, at the same cutoff. Structures were converged on r²SCAN+rVV10's own forces, to 0.05 eV/Å, or at worst 0.1, unless a doubt says otherwise, by our optimiser, in which a learned potential only chooses the next point. Each energy is then a single point with a search for lower electronic states, magnetic ones included. The values in optB88-vdW and rev-vdW-DF2 are such single points on r²SCAN+rVV10's structures, and not those methods' own minima or saddles.", "search": "The structures were proposed by the potential PET-MAD (PET-MAD-S 1.6, learned from r²SCAN without spin), with D3(BJ) added. For binding, the whole precursor was dropped on the layer from up to 32 starts, and the lowest were briefly annealed with the layer. A reaction's own start counts as bound too, unless the potential's way in to it has a hump that would hinder it. A lower start behind such a hump is noted, or listed as a reaction if it binds by over 1.8 eV. Each search's energies count from the lowest, in DFT, of a few forms of the layer alone, among them any lower one that it had itself made. These reactions were searched, unless a note says otherwise: the sort that is fastest on the clean face and up to two others, at the roomiest places that the layer leaves, and the likeliest of a few sorts of attack on the inhibitor. For each, the precursor was lowered into the layer from up to 32 starts, held with its bonds half made, and annealed. The lowest structures were climbed to saddles, or scanned along those bonds. Where the top was low, the precursor was also drawn back out by stages, to look for a higher point on its way in. DFT then converged the best path's top and its products, but didn't follow the path between them. A saddle has a negative curvature in DFT along the reacting bonds, and may have soft unstable motions besides. Where none was reached, the top is a structure that springs held, without the springs' energy, which can lie above or below the true saddle. Where the way in has a top too, the values are for the one whose free energy at 500 K is estimated to be higher, and each rate takes whichever is higher by its own method and temperature. A second learned potential also annealed some of the best structures, and its structure is used where DFT found that clearly lower. A lower pose or path, or another reaction altogether, may exist.", "states": "All of these are r²SCAN+rVV10's, unless a key names another method. An atom's number is its place in the cell, and a bonded neighbour is any atom within about 1.3 times the sum of the covalent radii, which at a saddle can be a mere contact. Energies count from the surface before the step, with any arriving gas far away. The dipole is the whole cell's, and is positive where its positive end is on top. The room above a site is the mean distance to the inhibitors' nearest heavy atom from points 1.5, 3 and 4.5 Å above it, each counted up to 6 Å. Positions are those of the precursor and the atoms that hold it, with the vacuum along +z.", "rates": "Rates are by transition-state theory, from each named method's energies on r²SCAN+rVV10's structures, with a value for each temperature. The spread is the range of the methods' logarithms. rev-vdW-DF2 and optB88-vdW are close kin, so their agreement shows little. Gases are ideal, with their translation, rigid rotation, symmetry number and spin. Vibrations from the clean face are r²SCAN+rVV10's harmonic ones for the same sort of state without the inhibitor, so they leave out any entropy that crowding takes. Estimated vibrations come from a rule of ours, which turns a gas's rigid motions into soft vibrations and is fitted to calculated ones, so their prefactors are only typical ones. On 919 calculated states, most of them outside that fit, it misses the free energy's thermal part by 12% on average (about 13-fold in a rate at 280 °C), and by far more with bulky ligands, so it's shifted to match a like calculated state where there is one. Every site is taken to cover 0.2 nm², to match the calculated one, to ignore its neighbours and to trap each molecule that strikes it while it's empty. Desorption follows from that by detailed balance. “At once” marks a constant over kT/h, about 10¹³ s⁻¹, where this theory fails and no spread is given. A reaction's rate is how fast an unreacted site is converted for good, if that were its only reaction. A product can fall back until its by-product leaves, or until a further step uses it up, which is assumed to take a second. Only the time that a site spends unreacted is counted, so a rate can exceed that step's. A reaction with no barrier, whose product lies below the bound molecule, is taken straight from the gas, with no wait as that molecule, so its rate is an upper limit. The rate includes the wait for a molecule, so it can't exceed the collisions, and methods that all reach that limit may still differ on the barrier. Tunnelling, other conformers and a weakly bound molecule's free gliding are left out, so the spread isn't the whole error. These are single steps on an ideal face, and not rates of growth."}, "known_errors": ["This method's transition states missed our check against measurements: r²SCAN+rVV10 put 18 of 19, mostly of small molecules on silicon and metals, lower against the gas than experiments do, and was off by 0.38 eV on average (76% of their mean size, or 3.7 decades in a rate at 250 °C), and rev-vdW-DF2 by 0.30 eV (59%). A second check judged r²SCAN+rVV10's mean errors by pass marks that we fixed beforehand. Its measurements are mostly of small molecules, and its desorptions mostly of weakly bound ones, near 200 K. The 55 free-energy barriers to desorption from metals were 22% off, mostly too high, which passes, but is no better than guessing one value for all (rev-vdW-DF2 was 30% off, mostly too low, and misses). Without Au and Ag r²SCAN+rVV10's error is 32%, which would miss. The 31 on bare oxides and graphite were 18% off, which passes (rev-vdW-DF2 was 29% off, and misses). The 20 prefactors of desorption were 1.5 decades off, mostly too high, which only just passes, but is no better than guessing one value for all. The 16 free-energy barriers to a first reaction on metals were 26% off, mostly too low, which misses (rev-vdW-DF2 was 26% off, mostly too low, and misses). The 14 free-energy barriers to a layer's decomposition on metals were 51% off, mostly too high, which misses, and is no better than guessing one value for all (rev-vdW-DF2 was 50% off, and misses). The worst was four times too high, in a perfect layer that left its fragments no free site, and 3 more layers gave no value. The 10 chances that a precursor reacts at a collision were 4.2 decades off, too high in 8, which misses, and is no better than guessing one value for all (rev-vdW-DF2 was 4.0 decades off, too high in 8, and misses). About half of those references are our estimates from the dose that saturates a face, whereas the calculation is for its best site. The 12 chances that H₂ or CH₄ reacts at a collision with a metal were 1.6 decades off, too high in 12, which passes (rev-vdW-DF2 was 1.0 decades off, too high in 10, and passes). The 43 full layers' densities were 27% off, which misses. On metals the outcome was right for 42 of 43 molecules that react on heating, and 18 of 27 that leave whole, which misses. Another 5 of its slowest cases hadn't ended. No rate was checked for a precursor of Mo, Ru or Hf, on a native oxide, or for any precursor on a layer.", "The layer is one packing in a small periodic cell, on an ideal slab, and a missing molecule repeats in every cell. A real layer has a range of gaps, and boundaries and dirt, and can spread aside to make room. A co-reactant can also change it, as by hydrolysing a silane's remaining ligands. So these numbers don't say whether a real film grows. No barrier in a layer has been checked against a measurement.", "Forty cases on layers were searched again, from another seed and with twice the effort. In r²SCAN+rVV10, 76 bound states moved by 0.06 eV on average (5% of the binding), and three were lower by 0.2 to 0.9 eV. 126 reactions' tops moved by 0.15 eV (13% of their mean distance from the gas's level): 12 were lower by 0.2 to 1.3 eV, and 14 higher by 0.2 to 1.0. So the fastest rate at 250 °C moved over a hundredfold on 17 of 75 faces. Both searches share their potentials and their rules for sites, and can miss the same path.", "Outside the rates, energies are electronic ones, extrapolated to no smearing, with no zero-point, thermal or entropy terms and no spin–orbit coupling. They hold for this slab and coverage, and the slab's size wasn't varied for this case.", "These are calculated steps on ideal slabs, and no forecast of whether or where a film grows, even where the methods agree. A rule that we built on such steps called 22 of 50 published cases of selective deposition rightly (44%), where always saying “no selectivity” gets 25."], "on_the_full_layer": {"the_layer_alone": {"room_above_the_roomiest_site_Å": 2.4, "work_function_eV": 2.84, "dipole_e_Å": 1.8}, "binding": {"value": {"quantity": "adsorption energy of the whole precursor, which is negative where it binds", "eV": {"r²SCAN+rVV10": -4.67, "optB88-vdW": -3.98, "rev-vdW-DF2": -3.97}, "agreement": "The slab's 3 methods with dispersion agree on the sign, and span 0.70 eV, or 15% of r²SCAN+rVV10's value."}, "held_by": "bonding of its Mo to the face's W, bonding of its O to the face's W, bonding of its Mo to an inhibitor's H, bonding of its Mo to an inhibitor's C and bonding of its Br to the face's W", "shortest_distances_Å": {"its Mo to the face's W": 2.53}, "height_of_its_Mo_above_the_undisturbed_layer's_highest_heavy_atom_Å": -2.9, "bader_charge_of_the_bound_molecule_e": -2.58}, "reactions": [{"sort": "scission of its Mo–Br bond", "equation": "MoO₂Br₂ → MoO₂Br* + Br*", "outcome": "DFT converged a saddle, which in the learned potential leads from the whole precursor to the products.", "values": [{"quantity": "energy of the saddle, from the layer and the gas apart", "eV": {"r²SCAN+rVV10": -4.3, "optB88-vdW": -3.6, "rev-vdW-DF2": -3.59}, "agreement": "The slab's 3 methods with dispersion agree on the sign, and span 0.71 eV, or 17% of r²SCAN+rVV10's value."}, {"quantity": "barrier, from the bound precursor to the saddle", "eV": {"r²SCAN+rVV10": 0.37, "optB88-vdW": 0.37, "rev-vdW-DF2": 0.38}, "agreement": "The slab's 3 methods with dispersion span 0.01 eV, or 3% of r²SCAN+rVV10's value."}, {"quantity": "that top less the same reaction's on the clean face, each from its own reactants apart, in its own cell and at its own best site, which needn't be the same one", "eV": {"r²SCAN+rVV10": 1.26, "optB88-vdW": 1.36, "rev-vdW-DF2": 1.44}, "agreement": "The slab's 3 methods with dispersion agree on the sign, and span 0.18 eV, or 14% of r²SCAN+rVV10's value."}, {"quantity": "reaction energy with all the products on the surface, from the layer and the gas apart", "eV": {"r²SCAN+rVV10": -4.37, "optB88-vdW": -3.71, "rev-vdW-DF2": -3.69}, "agreement": "The slab's 3 methods with dispersion agree on the sign, and span 0.68 eV, or 16% of r²SCAN+rVV10's value."}], "states": [{"state": "the reaction's top", "energy_eV": -4.3, "lengths_Å": {"Mo148–Br152": 3.12, "Mo148–W65": 2.91, "Br152–W65": 2.69}, "height_of_its_Mo_above_the_undisturbed_layer's_highest_heavy_atom_Å": -2.9, "bonded_neighbours_Å": {"W65": "O150 2.15, Br152 2.69, 10 W at 2.73 to 3.20, Mo148 2.91", "Mo148": "H130 1.91, O149 2.11, O150 2.15, C128 2.40, W82 2.52, W64 2.66, W81 2.78, W65 2.91, Br151 2.61, Br152 3.12", "Br152": "W69 2.65, W65 2.69, W70 2.89, Mo148 3.12"}, "bader_charges_e": {"W65": 0.36, "Mo148": 0.94, "Br152": -0.55}, "work_function_eV": 3.47, "dipole_e_Å": 1.29}, {"state": "the products on the surface", "energy_eV": -4.37, "lengths_Å": {"Mo148–Br152": 3.61, "Mo148–W65": 3.0, "Br152–W65": 2.69}, "height_of_its_Mo_above_the_undisturbed_layer's_highest_heavy_atom_Å": -2.9, "bonded_neighbours_Å": {"W65": "O150 2.14, Br152 2.69, 10 W at 2.75 to 3.18, Mo148 3.00", "Mo148": "H130 1.92, O149 2.07, O150 2.16, C128 2.40, W82 2.53, W64 2.62, W81 2.75, W65 3.00, Br151 2.57", "Br152": "W70 2.58, W69 2.63, W65 2.69"}, "bader_charges_e": {"W65": 0.4, "Mo148": 0.92, "Br152": -0.54}, "work_function_eV": 3.39, "dipole_e_Å": 1.36}], "positions_Å": {"the reaction's top": "W65 2.08 6.56 12.71; W66 -0.55 8.22 12.63; W69 4.81 4.88 12.60; W70 4.60 7.67 12.68; W77 -2.92 4.36 12.74; W81 -0.15 2.71 12.95; W82 -0.46 5.51 12.51; Mo148 0.77 4.77 14.58; O149 -1.22 4.33 14.02; O150 0.37 6.79 13.98; Br151 0.75 5.49 17.09; Br152 3.67 5.90 14.77"}, "notes_on_the_results": {"doubts": ["Its own way in had a hump, which isn't counted, since in the learned potential another pose gets to the face more easily. No path between the two was searched."]}}], "not_searched": ["No further reaction was searched, since in the learned potential the precursor reacts freely with the face itself."], "note_on_the_rates": "The bound precursor hardly leaves at these temperatures, so its metal is taken up however slowly it then reacts.", "rates": {"celsius": [250, 400, 550], "gas_pressure_Pa": 10, "log10_collisions_with_a_site_per_second": [4.1, 4.1, 4.0], "the_whole_molecule": {"vibrations": "estimated", "entropy_of_adsorption_J_per_mol_K_at_400_C_and_1_bar": -216, "desorption": {"log10_prefactor_per_second_at_400_C": 19.1, "arrhenius_activation_energy_eV_at_400_C": {"r²SCAN+rVV10": 4.6, "rev-vdW-DF2": 3.9, "optB88-vdW": 3.91}, "log10_rate_constant_per_second": {"r²SCAN+rVV10": [-25.2, -15.3, -9.1], "rev-vdW-DF2": [-18.5, -10.1, -4.8], "optB88-vdW": [-18.6, -10.1, -4.8], "spread": [6.7, 5.2, 4.3]}}, "log10_share_of_sites_taken_if_it_did_not_react": {"r²SCAN+rVV10": [0.0, 0.0, 0.0], "rev-vdW-DF2": [0.0, 0.0, 0.0], "optB88-vdW": [0.0, 0.0, 0.0], "spread": [0.0, 0.0, 0.0]}}, "reactions": [{"equation": "MoO₂Br₂ → MoO₂Br* + Br*", "note": "By r²SCAN+rVV10 at 250 °C its product mostly falls back, so its rate rests on the assumed further step, and would be higher if that is quicker.", "vibrations": "from the clean face and estimated", "over_its_transition_state_from_the_bound_molecule": {"log10_prefactor_per_second_at_400_C": 13.2, "arrhenius_activation_energy_eV_at_400_C": {"r²SCAN+rVV10": 0.43, "rev-vdW-DF2": 0.44, "optB88-vdW": 0.43}, "log10_rate_constant_per_second": {"r²SCAN+rVV10": [9.1, 10.0, 10.6], "rev-vdW-DF2": [9.0, 9.9, 10.5], "optB88-vdW": [9.1, 10.0, 10.6], "spread": [0.1, 0.1, 0.1]}}, "log10_reverse_rate_constant_per_second": {"r²SCAN+rVV10": [11.7, 11.9, 12.0], "rev-vdW-DF2": [11.4, 11.7, 11.8], "optB88-vdW": [11.3, 11.6, 11.7], "spread": [0.4, 0.3, 0.3]}, "log10_rate_of_first_reaching_its_product_per_site_per_second": {"r²SCAN+rVV10": [4.1, 4.1, 4.0], "rev-vdW-DF2": [4.1, 4.1, 4.0], "optB88-vdW": [4.1, 4.1, 4.0], "spread": [0.0, 0.0, 0.0]}, "log10_rate_per_site_per_second": {"r²SCAN+rVV10": [-2.7, -1.9, -1.4], "rev-vdW-DF2": [-2.4, -1.7, -1.2], "optB88-vdW": [-2.3, -1.6, -1.1], "spread": [0.4, 0.3, 0.3]}}]}}, "on_the_layer_with_one_molecule_missing": {"the_layer_alone": {"room_above_the_roomiest_site_Å": 4.3, "work_function_eV": 3.26, "dipole_e_Å": 1.46}, "binding": {"value": {"quantity": "adsorption energy of the whole precursor, which is negative where it binds", "eV": {"r²SCAN+rVV10": -5.08, "optB88-vdW": -4.72, "rev-vdW-DF2": -4.63}, "agreement": "The slab's 3 methods with dispersion agree on the sign, and span 0.45 eV, or 9% of r²SCAN+rVV10's value."}, "held_by": "bonding of its Mo to the face's W, bonding of its O to the face's W and bonding of its Br to the face's W", "shortest_distances_Å": {"its Br to the face's W": 2.66, "its O to the face's W": 1.87, "its Mo to the face's W": 2.57}, "height_of_its_Mo_above_the_undisturbed_layer's_highest_heavy_atom_Å": -2.5, "bader_charge_of_the_bound_molecule_e": -1.57}, "reactions": [{"sort": "scission of its Mo–Br bond", "equation": "MoO₂Br₂ → MoO₂Br* + Br*", "outcome": "DFT converged a saddle, which in the learned potential leads from the whole precursor to the products. On the way in between the inhibitors, the potential found no hump that lay above both its own top of the reaction and a level 1.1 eV under the gas. That top lies below the bound precursor, so no barrier from there was found.", "values": [{"quantity": "energy of the saddle, from the layer and the gas apart", "eV": {"r²SCAN+rVV10": -5.31, "optB88-vdW": -4.77, "rev-vdW-DF2": -4.74}, "agreement": "The slab's 3 methods with dispersion agree on the sign, and span 0.57 eV, or 11% of r²SCAN+rVV10's value."}, {"quantity": "that top less the same reaction's on the clean face, each from its own reactants apart, in its own cell and at its own best site, which needn't be the same one", "eV": {"r²SCAN+rVV10": 0.24, "optB88-vdW": 0.2, "rev-vdW-DF2": 0.29}, "agreement": "The slab's 3 methods with dispersion agree on the sign, and span 0.09 eV, or 37% of r²SCAN+rVV10's value."}, {"quantity": "reaction energy with all the products on the surface, from the layer and the gas apart", "eV": {"r²SCAN+rVV10": -5.7, "optB88-vdW": -5.08, "rev-vdW-DF2": -5.07}, "agreement": "The slab's 3 methods with dispersion agree on the sign, and span 0.63 eV, or 11% of r²SCAN+rVV10's value."}], "states": [{"state": "the reaction's top", "energy_eV": -5.31, "lengths_Å": {"Mo127–Br130": 3.86, "Mo127–W84": 3.07, "Br130–W64": 2.59}, "height_of_its_Mo_above_the_undisturbed_layer's_highest_heavy_atom_Å": -2.8, "bonded_neighbours_Å": {"W64": "Br130 2.59, 10 W at 2.69 to 3.19", "W84": "10 W at 2.68 to 3.19, Mo127 3.07", "Mo127": "O129 1.84, O128 2.10, Br131 2.50, W80 2.54, W83 2.70, W79 2.88, W84 3.07", "Br130": "W64 2.59, W81 2.70"}, "bader_charges_e": {"W64": 0.12, "W84": 0.1, "Mo127": 1.07, "Br130": -0.55}, "work_function_eV": 3.73, "dipole_e_Å": 1.07}, {"state": "the products on the surface", "energy_eV": -5.7, "lengths_Å": {"Mo127–Br130": 4.71, "Mo127–W84": 2.89, "Br130–W64": 2.72}, "height_of_its_Mo_above_the_undisturbed_layer's_highest_heavy_atom_Å": -2.8, "bonded_neighbours_Å": {"W64": "10 W at 2.70 to 3.21, Br130 2.72", "W84": "10 W at 2.68 to 3.19, Mo127 2.89", "Mo127": "O129 1.84, O128 2.13, Br131 2.49, W80 2.54, W83 2.72, W84 2.89, W79 3.08", "Br130": "W81 2.64, W82 2.72, W64 2.72"}, "bader_charges_e": {"W64": 0.04, "W84": 0.08, "Mo127": 1.07, "Br130": -0.56}, "work_function_eV": 3.62, "dipole_e_Å": 1.17}]}, {"sort": "the reaction of a pose as DFT relaxed it", "equation": "MoO₂Br₂ → its products* (Mo–Br parted)", "outcome": "A pose that the learned potential had reached from the gas, with springs keeping the precursor whole, reacted as DFT relaxed it. No barrier before that pose was searched for.", "values": [{"quantity": "reaction energy with all the products on the surface, from the layer and the gas apart", "eV": {"r²SCAN+rVV10": -5.87, "optB88-vdW": -5.32, "rev-vdW-DF2": -5.32}, "agreement": "The slab's 3 methods with dispersion agree on the sign, and span 0.55 eV, or 9% of r²SCAN+rVV10's value."}], "states": [{"state": "the products on the surface", "energy_eV": -5.87, "height_of_its_Mo_above_the_undisturbed_layer's_highest_heavy_atom_Å": -2.9, "bonded_neighbours_Å": {"Mo127": "O128 1.95, O129 1.95, W84 2.49, W81 2.57, W80 2.77, W64 2.78"}, "bader_charges_e": {"Mo127": 0.85}, "work_function_eV": 3.34, "dipole_e_Å": 1.39}], "positions_Å": {"the products on the surface": "W64 2.36 3.83 12.94; W67 5.23 -0.51 12.65; W77 -2.96 4.34 12.80; W80 -0.01 -0.02 12.92; W81 -0.24 2.73 12.62; W82 -0.35 5.52 12.63; W83 2.68 -1.69 12.64; W84 2.56 1.08 12.58; Mo127 1.23 1.86 14.54; O128 0.19 0.23 14.81; O129 2.12 3.57 14.82; Br130 3.67 -0.86 14.93; Br131 -1.07 4.39 14.84"}}], "not_searched": ["No further reaction was searched, since in the learned potential the precursor reacts freely with the face itself."], "note_on_the_rates": "The bound precursor hardly leaves at these temperatures, so its metal is taken up however slowly it then reacts.", "rates": {"celsius": [250, 400, 550], "gas_pressure_Pa": 10, "log10_collisions_with_a_site_per_second": [4.1, 4.1, 4.0], "the_whole_molecule": {"vibrations": "estimated", "entropy_of_adsorption_J_per_mol_K_at_400_C_and_1_bar": -216, "desorption": {"log10_prefactor_per_second_at_400_C": 19.1, "arrhenius_activation_energy_eV_at_400_C": {"r²SCAN+rVV10": 5.01, "rev-vdW-DF2": 4.56, "optB88-vdW": 4.65}, "log10_rate_constant_per_second": {"r²SCAN+rVV10": [-29.2, -18.4, -11.6], "rev-vdW-DF2": [-24.9, -15.0, -8.8], "optB88-vdW": [-25.7, -15.7, -9.4], "spread": [4.3, 3.4, 2.8]}}, "log10_share_of_sites_taken_if_it_did_not_react": {"r²SCAN+rVV10": [0.0, 0.0, 0.0], "rev-vdW-DF2": [0.0, 0.0, 0.0], "optB88-vdW": [0.0, 0.0, 0.0], "spread": [0.0, 0.0, 0.0]}}, "reactions": [{"equation": "MoO₂Br₂ → MoO₂Br* + Br*", "vibrations": "from the clean face and estimated", "over_its_transition_state_from_the_bound_molecule": {"log10_rate_constant_per_second": {"r²SCAN+rVV10": ["at once", "at once", "at once"], "rev-vdW-DF2": ["at once", "at once", "at once"], "optB88-vdW": ["at once", 13.1, 13.1]}}, "log10_rate_per_site_per_second_if_it_were_the_only_reaction": {"r²SCAN+rVV10": [4.1, 4.0, 3.9], "rev-vdW-DF2": [4.0, 3.5, 3.1], "optB88-vdW": [3.6, 3.0, 2.6], "spread": [0.5, 1.0, 1.3]}}, {"equation": "MoO₂Br₂ → its products* (Mo–Br parted)", "note": "No barrier was found on the path to its product, so its rate is an upper limit.", "vibrations": "estimated", "log10_chance_that_a_colliding_molecule_reacts_before_it_leaves": {"r²SCAN+rVV10": [0.0, 0.0, 0.0], "rev-vdW-DF2": [0.0, 0.0, 0.0], "optB88-vdW": [0.0, 0.0, 0.0], "spread": [0.0, 0.0, 0.0]}, "log10_rate_per_site_per_second_if_it_were_the_only_reaction": {"r²SCAN+rVV10": [4.1, 4.1, 4.0], "rev-vdW-DF2": [4.1, 4.1, 4.0], "optB88-vdW": [4.1, 4.1, 4.0], "spread": [0.0, 0.0, 0.0]}}]}}, "run_times": ["annealing of the layer with the learned potential PET-MAD and D3(BJ), 2 runs (126 to 147 atoms): 424 to 437 s each on 16 vCPUs (AMD EPYC).", "search for the precursor's poses on the layer with the learned potential PET-MAD and D3(BJ), 2 runs (131 to 152 atoms): 439 to 503 s each on 16 vCPUs (Intel Xeon).", "search for the precursor's reaction in the layer with the learned potential PET-MAD and D3(BJ), 2 runs (131 to 152 atoms): 1,526 to 2,284 s each on 16 vCPUs (Intel Xeon).", "r²SCAN+rVV10 relaxation of a molecule in the DFT code, with the learned potential PET-MAD choosing the steps (5 atoms): 19 s on 8 vCPUs (AMD EPYC).", "r²SCAN+rVV10 single point of a molecule in the DFT code, with a search for lower electronic states (5 atoms): 58 s on 8 vCPUs (Intel Xeon).", "r²SCAN+rVV10 relaxation, with the learned potential PET-MAD choosing the steps, 9 runs (126 to 152 atoms): 66 to 1,369 s each on 16 vCPUs (AMD EPYC, Intel Xeon).", "anneals by molecular dynamics, and relaxations with a learned potential, and not DFT, 4 runs (131 to 152 atoms): 45 to 84 s each on one shared H100.", "r²SCAN+rVV10 single point, with a search for lower electronic states, 9 runs (126 to 152 atoms): 744 to 3,401 s each on 16 vCPUs (AMD EPYC, Intel Xeon).", "r²SCAN+rVV10 search for a saddle in the DFT code, with the learned potential PET-MAD choosing the steps, 3 runs (131 to 152 atoms): 568 to 3,121 s each on 16 vCPUs (Intel Xeon).", "rev-vdW-DF2 single point, with a search for lower electronic states, 9 runs (126 to 152 atoms): 440 to 1,375 s each on 16 vCPUs (AMD EPYC, Intel Xeon).", "optB88-vdW single point, with a search for lower electronic states, 9 runs (126 to 152 atoms): 436 to 1,552 s each on 16 vCPUs (AMD EPYC, Intel Xeon).", "rev-vdW-DF2 single point of a molecule in the DFT code, with a search for lower electronic states (5 atoms): 26 s on 8 vCPUs (AMD EPYC).", "optB88-vdW single point of a molecule in the DFT code, with a search for lower electronic states (5 atoms): 45 s on 8 vCPUs (Intel Xeon)."]}